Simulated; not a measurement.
{"formula": "Na6AuF12", "space_group": "P-1", "property": "electric field gradients and quadrupole couplings", "method": {"name": "r²SCAN", "program": "dft", "known_error": "These runs use the DFT code's usual PAW data, as the ground state did."}, "notes": ["The gradients are for atoms at rest. Vzz is the tensor's principal value of largest size. A coupling is the size of eQVzz/h, for the isotope's tabulated quadrupole moment Q (Stone, IAEA, INDC(NDS)-0833, 2021). A site's number counts its element's sites in the structure's order.", "Spin–orbit coupling is left out, which can move the gradients at and beside Au. In our tests it moved some heavy elements' by next to nothing, and Bi's in Bi₂Se₃ by over half.", "The gradients are those of the magnetic state, whose order, uneven filling of the orbitals or slight distortion can give a site a gradient or an asymmetry that the structure's symmetry forbids. Where it makes a site's atoms differ, the largest is given. An NQR line leaves out the hyperfine field of that order, which would split it.", "The remaining notes are on the crystal's structure and ground state.", "Where the moments lie on non-metals, the gap in r²SCAN can be far narrower than a hybrid functional's.", "r²SCAN can choose the wrong magnetic order, or give one to a crystal that really has none."], "caution": "Some of these results are doubtful; see the notes after them.", "values": {"sites": {"Na1": {"Vzz_1e21_V_per_m2": -1.41, "asymmetry": 0.53, "isotope": "23Na", "quadrupole_coupling_size_MHz": 3.54, "highest_NQR_line_MHz": 1.85}, "Na2": {"Vzz_1e21_V_per_m2": -1.66, "asymmetry": 0.9, "isotope": "23Na", "quadrupole_coupling_size_MHz": 4.16, "highest_NQR_line_MHz": 2.35}, "Na3": {"Vzz_1e21_V_per_m2": -1.46, "asymmetry": 0.84, "isotope": "23Na", "quadrupole_coupling_size_MHz": 3.66, "highest_NQR_line_MHz": 2.03}, "Au": {"Vzz_1e21_V_per_m2": -1.01, "asymmetry": 0.57, "Vzz_axis": "at 78° to its shortest bond (to F)", "isotope": "197Au", "quadrupole_coupling_size_MHz": 13.4, "highest_NQR_line_MHz": 7.07}, "F1": {"Vzz_1e21_V_per_m2": 28.6, "asymmetry": 0.05}, "F2": {"Vzz_1e21_V_per_m2": 29.4, "asymmetry": 0.04}, "F3": {"Vzz_1e21_V_per_m2": 1.5, "asymmetry": 0.32}, "F4": {"Vzz_1e21_V_per_m2": 28.5, "asymmetry": 0.03}, "F5": {"Vzz_1e21_V_per_m2": 1.97, "asymmetry": 0.65}, "F6": {"Vzz_1e21_V_per_m2": 23.6, "asymmetry": 0.04}}}, "structure": {"cell": {"a": 6.22, "b": 6.241, "c": 6.983, "alpha": 73.37, "beta": 84.15, "gamma": 89.21}, "sites": [["Na", "2i", 0.1106, 0.3547, 0.3844], ["Na", "2i", 0.3476, 0.6341, 0.8452], ["Na", "2i", 0.4593, 0.7481, 0.3531], ["Au", "1a", 0, 0, 0], ["F", "2i", 0.0282, 0.281, 0.0558], ["F", "2i", 0.0654, 0.8721, 0.2717], ["F", "2i", 0.2325, 0.524, 0.5991], ["F", "2i", 0.2994, 0.0075, 0.9036], ["F", "2i", 0.3559, 0.5506, 0.1662], ["F", "2i", 0.4174, 0.1128, 0.4023]], "relaxed_in": "r²SCAN", "starting_structure": "a calculated one from the Alexandria database"}, "ground_state": {"method": "r²SCAN", "program": "dft", "energy_above_hull_meV_per_atom": 49, "magnetic_order": "ferromagnetic", "kind_of_order_is_decided_in_this_method": false}, "notes_on_the_results": {"notes": ["By Löwdin's projections in the DFT code, Au's d orbitals hold 8.24 electrons, and dxy + dx²−y² − (dxz + dyz)/2 − dz² is −0.07, with z along the axis of Vzz. These counts move charge from anions to cations, so they compare only between sites with like neighbours, and to about 0.03 electron. A positive imbalance makes Vzz more positive, but uneven p orbitals, which aren't counted, often outweigh it.", "The gradient at Au is less sure than the known error says. Those of linear gold(I) were 11 to 38% too small, and those of square-planar gold(III) up to 1.9 mm/s off, most of all where the measured one is near zero.", "Where the asymmetry is near 1, Vzz's sign and axis say little.", "The remaining notes are on the crystal's structure and ground state.", "The crystal's relaxation moved far from the starting structure.", "The crystal's relaxation began in space group R-3 with 19 atoms in the primitive cell, and didn't keep that symmetry."]}, "run_times": {"this_property": ["r²SCAN single point with electric field gradients (19 atoms, 325 k-points, spin-polarised): 1.8 min on 16 vCPUs (Intel Xeon).", "r²SCAN single point (19 atoms, 325 k-points, spin-polarised): 2.4 min on 16 vCPUs (Intel Xeon).", "Together these used 67 vCPU-minutes."]}}